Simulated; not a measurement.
{"property": "formation energy and charge levels of a defect in a 2D semiconductor or insulator", "host": "monolayer MoTe₂ (2H)", "formula": "MoTe2", "defect": "Re on a site of Mo beside C on a site of Te", "symbol": "Re_Mo–C_Te", "series": ["Atoms on a site of Mo, beside C on a site of Te, in monolayer MoTe₂, with what is put in changing", "Monolayers with Re on the site of a cation beside C on the site of an anion, with the host changing"], "method": "Plane-wave PAW DFT in our DFT code, on a free-standing monolayer that repeats only in its plane, with no symmetry and no vibrations. r²SCAN+rVV10 made 68 rough relaxations in a cell of 36 sites at one k-point, from different sites, remade bonds, random moves and net spins, and from the lowest neutral shapes among 120 relaxations in a learned potential. The search had no starts from the learned potential PET-MAD. In 3,051 other cases its starts gave a neutral form over 0.1 eV (4% of a typical gap) below the other first starts' in 1.0%, and such a form of another defect in 2.4%. That test covered only neutral states. r²SCAN+rVV10 relaxed the lowest few at each charge in the main cell of 108 sites at Γ, and HSE06, which has no dispersion here, relaxed the lowest few of those, and each charge's shape at the next. r²SCAN+rVV10 also tried HSE06's lowest. rev-vdW-DF2 relaxed only r²SCAN+rVV10's lowest, or failing that HSE06's. Each of these three functionals has its own lattice, which is held. Forces were brought under 0.025 eV/Å. The charges from −2 to +2 were tried. The screened hybrid is a single point on HSE06's structure. It is r²SCAN with a share of exact exchange that follows the sheet's calculated screening, from 5% at short range to 100% at long range. Spin–orbit coupling is only in the values that name it, which are single points with any moment along the normal. Each listed charge's lowest state in the main cell was tested by our DFT code's search for lower electronic states. A charged cell is corrected to a lone defect by our own form of the dielectric-slab correction (after Komsa and others, Phys. Rev. X 4, 031044), with r²SCAN+rVV10's static polarisabilities and the far atoms' potentials.", "lab_check_and_known_error": "This kind missed its lab check for levels, sites and ionisation energies, and passed it for the type of doping. The levels were measured by tunnelling in Mo and W dichalcogenides on substrates, while these sheets are free, and are themselves uncertain by 0.1 to 0.35 eV. With spin–orbit shifts added, HSE06's one-electron levels missed 21 measured depths by 0.30 eV on average (14% of the gap, against a mark of 10%), mostly by being shallower, and ordered 87% of clearly different pairs rightly. Its charge transition levels missed 12 by 0.29 eV (15%), the screened hybrid's by 0.27 (14%), and both ordered only 55% rightly. HSE06 had the measured type of doping in 24 of 26 cases, and the site, shape or spin in 10 of 14, some of them measured on thicker crystals, and two hosts' ionisation energies missed by 3% on average. Before doubtful measurements were set aside those were 25 of 29, 10 of 15 and, for three hosts, 6%. No formation energy was checked against a measurement. In r²SCAN+rVV10, and mostly in Mo and W dichalcogenides, a cell about twice as large moved formation energies and levels by 0.02 eV on average (under 1% of the mean energy or gap), though a shallow carrier's can move by 0.2. In that functional VASP repeated 49 formation energies to 0.02 eV on average (0.7% of their mean size), and 99 levels to under 0.01 eV (0.3% of the gap). In 59 cases from across this kind, a search with three times the starts found an HSE06 state that was over 0.1 eV lower (4% of a typical gap) at 10 of 195 charges, by up to 0.85 eV, though at none in a Mo or W dichalcogenide.", "definitions": "A defect counts as named while its guests stay near their sites and no other atom leaves its own by most of a bond. Other defects of the same atoms, such as swaps, weren't searched in full. Charge transition levels are thermodynamic, between the lowest shapes and spins found at each charge, and include the weakly screened energy of charging a sheet in vacuum. Of the band gaps, only the screened hybrid's and G₀W₀'s have that energy too, so a level just beyond another method's edge (a negative depth) can be inside a free sheet's gap. The screened hybrid's depths can be a few tenths of an eV too large, as its gap is mostly wider than G₀W₀'s and lacks spin–orbit coupling. A substrate or a dielectric would narrow the gap, and make donors and acceptors shallower. A carrier spreads over the cell if its mean weight on the outer half of the atoms is over 60% of that on all. A charge that is only such a carrier isn't counted, and a method that doesn't hold a charge has no value for its levels. A defect that is positive at mid-gap acts as a donor, and one that is negative as an acceptor, while a neutral one may still be a deep trap. There two charges are given where a level lies within 0.1 eV, and a neutral defect's spread carrier counts as given up. The screening length is 2π times the in-plane polarisability. One-electron levels are Kohn–Sham eigenvalues above that method's valence band, aligned by the far atoms with no charge correction. They're among the ten bands on either side of the last filled one, less those that spread over the cell. Without spin or spin–orbit coupling each holds two electrons. HSE06's solid reservoirs have r²SCAN+rVV10's cells, which are scaled to its own minimum unless they hold layers, chains or molecules. In a limit that is rich in one of the host's elements, the monolayer sets the other's, and no further compound is considered. A method in which the monolayer is unstable against its elements has no such limits. Heights count from the bent sheet, and nearest atoms are in Å from the defect's middle, with z along the normal. Moments are Hirshfeld's. A small v is a vacancy.", "notes": ["HSE06 suits metals poorly, so its formation energies that rest on metallic Re are less sure, though the levels don't rest on that. In HSE06, r²SCAN+rVV10 and rev-vdW-DF2 that metal has a cohesion of about 6.8, 8.0 and 8.1 eV an atom.", "Re_Mo–C_Te(-1) has opposed moments in HSE06, which favours them, so it may be a broken-symmetry stand-in for the true spin state. Its largest moment is 0.7 μB there, and 0.0 in r²SCAN+rVV10.", "At the charge +2, r²SCAN+rVV10 didn't hold a further hole at the defect.", "In HSE06 the level to the charge -2 lies well inside the conduction band, and isn't listed."], "host_values": {"lattice_constants_Å": {"HSE06": [3.512], "r²SCAN+rVV10": [3.54], "rev-vdW-DF2": [3.538]}, "bonds_in_HSE06_Å": {"Mo–Te": [2.7]}, "band_gap_eV": {"HSE06": 1.57, "screened hybrid": 1.9, "r²SCAN+rVV10": 1.17, "rev-vdW-DF2": 1.11, "r²SCAN+rVV10 with spin–orbit coupling": 1.04, "G₀W₀ from r²SCAN, on HSE06's structure": 1.67}, "valence_band_from_the_vacuum_eV": {"HSE06": -5.22, "screened hybrid": -5.4, "r²SCAN+rVV10": -5.08, "rev-vdW-DF2": -5.08, "r²SCAN+rVV10 with spin–orbit coupling": -4.95}, "static_screening_length_in_r²SCAN+rVV10_Å": 67.6, "carriers_trapped_by_the_perfect_sheet": {"about": "In the same cells and methods, the sheet with no defect was searched for a pair of holes or of electrons that traps itself, from joined atoms and broken bonds, and in HSE06 for a single carrier, from a few distortions. A positive depth means that they are lower trapped than in the band, and a negative one that the state is metastable. No barrier to trapping was calculated, and none of this was checked against a measurement.", "states": [{"carriers": "an electron", "structure_in_HSE06": "No bond is made or broken. The largest moment is 0.78 μB, on Mo.", "transition": "(0/-1)", "below_the_conduction_band_eV": {"HSE06": -0.06, "screened hybrid": 0.02}}, {"carriers": "two electrons", "structure_in_HSE06": "No bond is made or broken. The largest moment is 0.80 μB, on Mo.", "transition": "(0/-2)", "below_the_conduction_band_eV": {"HSE06": -0.33, "screened hybrid": -0.24}}]}, "formation_energy_eV_per_formula_unit": {"HSE06": -1.0, "r²SCAN+rVV10": -0.66, "rev-vdW-DF2": -0.53}}, "formation_energy_when_neutral_eV": {"from hcp Re, graphite, bcc Mo and solid Te (P3_121)": {"HSE06": 3.5, "r²SCAN+rVV10": 3.43, "rev-vdW-DF2": 3.24}, "on the two limits": "They are lower bounds, since a guest's own compounds with the host's elements may form first, which can raise them by several eV.", "Mo-rich, with Re from hcp Re and C from graphite": {"HSE06": 3.0, "r²SCAN+rVV10": 3.1, "rev-vdW-DF2": 2.97}, "Te-rich, with Re from hcp Re and C from graphite": {"HSE06": 2.5, "r²SCAN+rVV10": 2.76, "rev-vdW-DF2": 2.71}}, "energy_to_part_it_into_its_two_neutral_defects_eV": {"HSE06": 0.54, "r²SCAN+rVV10": 0.56, "rev-vdW-DF2": 0.6}, "charge_with_the_Fermi_level_at_mid_gap": {"HSE06": "0", "screened hybrid": "0", "r²SCAN+rVV10": "0", "rev-vdW-DF2": "0"}, "charges_stable_within_the_gap": {"HSE06": [1, 0, -1], "screened hybrid": [1, 0, -1]}, "charge_transition_levels": [{"transition": "(+1/0)", "from_the_vacuum_eV": {"HSE06": -4.79, "screened hybrid": -4.79, "r²SCAN+rVV10": -4.82, "rev-vdW-DF2": -4.84, "r²SCAN+rVV10 with spin–orbit coupling": -4.81}, "above_the_valence_band_eV": {"HSE06": 0.42, "screened hybrid": 0.61, "r²SCAN+rVV10": 0.25, "rev-vdW-DF2": 0.24, "r²SCAN+rVV10 with spin–orbit coupling": 0.14}, "below_the_conduction_band_eV": {"HSE06": 1.15, "screened hybrid": 1.29, "r²SCAN+rVV10": 0.92, "rev-vdW-DF2": 0.87, "r²SCAN+rVV10 with spin–orbit coupling": 0.9}}, {"transition": "(0/-1)", "from_the_vacuum_eV": {"HSE06": -4.23, "screened hybrid": -4.16, "r²SCAN+rVV10": -4.21, "rev-vdW-DF2": -4.29, "r²SCAN+rVV10 with spin–orbit coupling": -4.19}, "above_the_valence_band_eV": {"HSE06": 0.99, "screened hybrid": 1.24, "r²SCAN+rVV10": 0.86, "rev-vdW-DF2": 0.79, "r²SCAN+rVV10 with spin–orbit coupling": 0.75}, "below_the_conduction_band_eV": {"HSE06": 0.58, "screened hybrid": 0.66, "r²SCAN+rVV10": 0.31, "rev-vdW-DF2": 0.31, "r²SCAN+rVV10 with spin–orbit coupling": 0.28}}], "agreement_of_the_methods": "HSE06, r²SCAN+rVV10 and rev-vdW-DF2 agree on the sign of the formation energy from the elements, and span 0.26 eV, or 7% of the largest. HSE06, screened hybrid, r²SCAN+rVV10 and rev-vdW-DF2 agree on its charge at mid-gap. From the vacuum, the 4 functionals' (+1/0) levels span 0.05 eV, or 3% of HSE06's gap. From the vacuum, the 4 functionals' (0/-1) levels span 0.13 eV, or 8% of HSE06's gap.", "states": [{"charge": 1, "method": "HSE06", "net_spin_μB": 0, "structure": "One Re lies 0.08 Å along the normal and 0.13 Å sideways from a site of Mo, with 1 C at 2.00 Å, 5 Te at 2.70 Å and 6 Mo at 3.28 (×2), 3.51 (×2) and 3.60 (×2) Å. One C lies 1.20 Å inwards from a site of Te, with 1 Re at 2.00 Å and 2 Mo at 2.02 Å. The two sites are 2.71 Å apart. The Re and the C are 1.99 Å apart.", "Bader_charges_e": ["Re +0.40", "C -0.97"], "one_electron_levels_in_the_gap_eV": {"HSE06": ["1.06: empty, 43% on Mo, 39% on Te, 14% on C", "1.37: empty, 69% on Mo, 16% on Te, 14% on Re"], "r²SCAN+rVV10 with spin–orbit coupling": ["0.58 (×2): empty", "0.86 (×2): empty"]}, "charge_correction_eV": 0.64, "nearest_atoms": ["Re 0.00 -0.94 -0.17", "C 0.00 0.94 0.49", "Mo -1.66 1.88 -0.17", "Mo 1.67 1.88 -0.17", "Te 1.69 -1.97 1.66", "Te -1.68 -1.97 1.66", "Te 0.00 0.93 -2.12", "Te 1.76 -2.09 -1.86", "Te -1.76 -2.09 -1.86", "Te -1.70 3.89 1.69", "Te 1.71 3.89 1.69", "Te 3.42 0.96 1.70", "Te -3.42 0.96 1.70", "Mo 1.74 -4.09 -0.05", "Mo -1.74 -4.09 -0.05", "Mo 3.51 -1.06 -0.08", "Mo -3.51 -1.06 -0.08", "Mo 0.00 4.99 -0.07"]}, {"charge": 0, "method": "HSE06", "net_spin_μB": 1, "structure": "One Re lies 0.31 Å sideways from a site of Mo, with 1 C at 1.90 Å, 5 Te at 2.71 (×3) and 2.74 (×2) Å and 4 Mo at 3.12 (×2) and 3.53 (×2) Å. One C lies 1.03 Å inwards from a site of Te, with 1 Re at 1.90 Å and 2 Mo at 2.05 Å. The two sites are 2.70 Å apart. The Re and the C are 1.90 Å apart.", "largest_moments_μB": ["Mo 0.41", "Mo 0.41", "C 0.12", "Mo -0.11", "Mo -0.11", "Mo 0.09", "Mo 0.05"], "Bader_charges_e": ["Re +0.48", "C -0.97"], "one_electron_levels_in_the_gap_eV": {"HSE06": ["0.29: up, filled, 49% on Mo, 33% on Te, 9% on C, 9% on Re", "1.46: up, empty, 66% on Mo, 20% on Te, 10% on Re", "1.07: down, empty, 54% on Mo, 33% on Te, 10% on C"], "r²SCAN+rVV10 with spin–orbit coupling": ["0.24: filled", "0.62: empty", "0.94: empty"]}, "nearest_atoms": ["Re 0.00 -0.87 -0.11", "C 0.00 0.87 0.65", "Mo -1.64 1.79 -0.18", "Mo 1.64 1.78 -0.18", "Te -1.67 -2.10 1.65", "Te 1.67 -2.10 1.65", "Te -1.72 -2.19 -1.79", "Te 1.72 -2.19 -1.79", "Te 0.00 0.87 -2.17", "Te 1.70 3.78 1.68", "Te -1.70 3.78 1.68", "Te 3.40 0.87 1.71", "Te -3.40 0.87 1.71", "Mo -3.52 -1.15 -0.06", "Mo 3.52 -1.15 -0.06", "Mo -1.76 -4.27 -0.03", "Mo 1.76 -4.27 -0.03", "Mo 0.00 4.90 -0.08"]}, {"charge": -1, "method": "HSE06", "net_spin_μB": 0, "structure": "One Re lies 0.40 Å sideways from a site of Mo, with 1 C at 1.86 Å, 5 Te at 2.68, 2.72 (×2) and 2.77 (×2) Å and 4 Mo at 3.07 (×2) and 3.54 (×2) Å. One C lies 0.99 Å inwards and 0.07 Å sideways from a site of Te, with 1 Re at 1.86 Å and 2 Mo at 2.06 Å. The two sites are 2.71 Å apart. The Re and the C are 1.87 Å apart.", "largest_moments_μB": ["Mo 0.69", "Mo -0.69", "Mo -0.07", "Mo 0.07", "Mo -0.05", "Mo 0.05"], "Bader_charges_e": ["Re +0.51", "C -0.97"], "one_electron_levels_in_the_gap_eV": {"HSE06": ["0.37: up, filled, 56% on Mo, 32% on Te, 6% on C, 6% on Re", "0.37: down, filled, 56% on Mo, 32% on Te, 6% on C, 6% on Re"], "r²SCAN+rVV10 with spin–orbit coupling": ["0.39 (×2): filled"]}, "charge_correction_eV": 0.64, "nearest_atoms": ["Re 0.00 -0.85 -0.08", "C 0.00 0.85 0.70", "Mo -1.64 1.74 -0.18", "Mo 1.64 1.74 -0.18", "Te 1.65 -2.18 1.63", "Te -1.65 -2.18 1.62", "Te 1.69 -2.26 -1.76", "Te -1.69 -2.26 -1.76", "Te 0.00 0.83 -2.18", "Te 3.39 0.81 1.71", "Te -3.39 0.81 1.70", "Te -1.70 3.72 1.68", "Te 1.70 3.72 1.68", "Mo 3.52 -1.21 -0.06", "Mo -3.52 -1.20 -0.06", "Mo 1.82 -4.39 -0.02", "Mo -1.82 -4.39 -0.02", "Mo 0.00 4.84 -0.09"], "next_states_found": [{"higher_by_eV": {"HSE06": 0.16}, "net_spin_μB": 2, "structure": "One Re lies 0.38 Å sideways from a site of Mo, with 1 C at 1.87 Å, 5 Te at 2.68, 2.73 (×2) and 2.77 (×2) Å and 4 Mo at 3.08 (×2) and 3.54 (×2) Å. One C lies 1.01 Å inwards and 0.05 Å sideways from a site of Te, with 1 Re at 1.87 Å and 2 Mo at 2.06 Å. The two sites are 2.71 Å apart. The Re and the C are 1.87 Å apart."}]}], "lowest_neutral_shapes_of_the_search": [{"method": "r²SCAN+rVV10, roughly, in the small cell", "above_the_lowest_eV": 0.0, "net_spin_μB": 1, "structure": "One Re lies 0.29 Å sideways from a site of Mo, with 1 C at 1.93 Å, 5 Te at 2.73 (×3) and 2.74 (×2) Å and 4 Mo at 3.15 (×2) and 3.56 (×2) Å. One C lies 1.00 Å inwards from a site of Te, with 1 Re at 1.93 Å and 2 Mo at 2.04 and 2.07 Å. The two sites are 2.71 Å apart. The Re and the C are 1.93 Å apart."}, {"method": "r²SCAN+rVV10, roughly, in the small cell", "above_the_lowest_eV": 2.08, "net_spin_μB": 1, "structure": "One Mo lies 0.10 Å from the sheet's middle plane, in a hollow, with 2 Mo at 2.67 Å and 7 Te at 2.69 (×2), 2.72, 2.74, 2.91 and 2.99 (×2) Å. One Re lies 0.08 Å along the normal and 0.33 Å sideways from a site of Mo, with 1 C at 1.88 Å, 5 Te at 2.62 (×2), 2.69, 2.78 and 2.87 Å and 4 Mo at 3.27 (×2) and 3.56 (×2) Å. One C lies 1.15 Å inwards and 0.81 Å sideways from a site of Te, with 1 Re at 1.88 Å, 1 Mo at 1.97 Å and 1 Te at 2.22 Å. A site of Mo is empty, and around it Te–Te is 3.30, 3.34, 3.65 (×2), 3.77 and 4.06 Å, against 3.54 and 3.59 Å in the perfect sheet. The Re and the C are 1.88 Å apart."}, {"method": "r²SCAN+rVV10, roughly, in the small cell", "above_the_lowest_eV": 2.25, "net_spin_μB": 1, "structure": "One Re lies 0.26 Å along the normal and 1.36 Å sideways from a site of Mo, with 7 Te at 2.67 (×3), 2.69, 2.83, 2.90 and 3.26 Å and 2 Mo at 2.70 and 2.73 Å. One C lies 1.17 Å inwards and 0.58 Å sideways from a site of Te, with 2 Mo at 1.95 Å and 1 Te at 2.21 Å. The two sites are 2.72 Å apart. The Re and the C are 4.09 Å apart."}], "run_times": ["r²SCAN+rVV10 single point in our DFT code (36 atoms): 14 s on 4 vCPUs (AMD EPYC).", "r²SCAN+rVV10 rough relaxations of the search, up to eight in turn, in our DFT code, 14 runs (36 atoms): 81 to 1,832 s each on 4 vCPUs (AMD EPYC 9755).", "relaxations with a learned potential, and not DFT (36 atoms): 3 s on one shared H100.", "r²SCAN+rVV10 single point in our DFT code, 6 runs (108 atoms): 43 to 321 s each on 16 vCPUs (AMD EPYC, AMD EPYC 9755, Intel Xeon 6975P-C).", "r²SCAN+rVV10 relaxation in our DFT code, 9 runs (108 atoms): 149 to 566 s each on 16 vCPUs (AMD EPYC 9755, Intel Xeon 6975P-C).", "HSE06 single point in our DFT code (108 atoms): 14 s on one H100.", "HSE06 relaxation in our DFT code, 14 runs (108 atoms): 18 to 43 s each on one H100.", "HSE06 search for a lower electronic state in our DFT code, 5 runs (108 atoms): 55 to 72 s each on one H100.", "r²SCAN+rVV10 search for a lower electronic state in our DFT code, 4 runs (108 atoms): 751 to 1,353 s each on 16 vCPUs (AMD EPYC 9755, Intel Xeon 6975P-C).", "screened hybrid single point in our DFT code (108 atoms): 31 s on one H200.", "screened hybrid single point with a search for a lower electronic state in our DFT code, 4 runs (108 atoms): 53 to 171 s each on one H100.", "rev-vdW-DF2 single point in our DFT code (108 atoms): 26 s on 16 vCPUs (AMD EPYC).", "rev-vdW-DF2 relaxation with a search for a lower electronic state in our DFT code, 4 runs (108 atoms): 154 to 626 s each on 16 vCPUs (AMD EPYC 9755, Intel Xeon 6975P-C).", "r²SCAN+rVV10 spin–orbit single point in our DFT code (108 atoms): 15 s on one H200.", "r²SCAN+rVV10 spin–orbit single point with a search for a lower electronic state in our DFT code, 4 runs (108 atoms): 27 to 78 s each on one H100."]}